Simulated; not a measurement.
{"formula": "Zn2In2S5", "space_group": "R3m", "property": "relaxed structure and ground state", "method": {"name": "r²SCAN", "program": "ABINIT 10.8.3", "in_general": "The crystal is relaxed with density functional theory in ABINIT, a plane-wave PAW code, using r²SCAN, a meta-GGA functional, with spin. DFT starts from a learned potential's guess (PET-MAD or PET-OMat) where that lies near the starting structure, and from the starting structure too where the guess goes far. A few collinear magnetic orders are tried wherever a moment survives, and the relaxation keeps the starting symmetry unless such an order lowers it. All this is at 0 K, for perfectly ordered crystals, without zero-point energy, spin–orbit coupling, a Hubbard U or long-range dispersion forces. ABINIT's PAW files are the JTH set, which was made with PBE."}, "structure": {"cell": {"a": 3.884, "c": 45.769}, "sites": [["Zn", "3a", 0, 0, 0], ["Zn", "3a", 0, 0, 0.1694], ["In", "3a", 0, 0, 0.4068], ["In", "3a", 0, 0, 0.5853], ["S", "3a", 0, 0, 0.0956], ["S", "3a", 0, 0, 0.2239], ["S", "3a", 0, 0, 0.3523], ["S", "3a", 0, 0, 0.4893], ["S", "3a", 0, 0, 0.9513]], "relaxed_in": "r²SCAN", "starting_structure": "a calculated one from the Materials Project", "before_relaxation": {"space_group": "R3m", "cell": {"a": 3.922, "c": 46.897}, "sites": [["Zn", "3a", 0, 0, 0], ["Zn", "3a", 0, 0, 0.1711], ["In", "3a", 0, 0, 0.4051], ["In", "3a", 0, 0, 0.5868], ["S", "3a", 0, 0, 0.094], ["S", "3a", 0, 0, 0.2259], ["S", "3a", 0, 0, 0.3517], ["S", "3a", 0, 0, 0.4911], ["S", "3a", 0, 0, 0.9521]]}}, "values": {"volume_Å3_per_atom": 22.14, "density_g_per_cm3": 4.34, "formation_energy_eV_per_atom": -0.786, "band_gap_eV": 0.26, "least_direct_gap_eV": 0.26, "magnetic_order": "none"}, "notes_on_the_results": {"notes": ["Relaxed Zn₂In₂S₅: space group R3m, 9 atoms in the primitive cell, 22.14 Å³ per atom, 4.34 g/cm³", "Neighbours: Zn1 and Zn2 have 4 S at 2.23 to 2.49 Å [ZnS₄ tetrahedron, angles 105 to 113°]. In1 has 4 S (3 at 2.46 and 1 at 2.50 Å) [InS₄ tetrahedron, angles 104 to 114°]. In2 has 6 S (3 at 2.58 and 3 at 2.69 Å) [InS₆ octahedron, angles 85 to 97°]. S1 has 3 In at 2.46 Å. S2 and S5 have 1 Zn at 2.23 to 2.49 Å and 3 In at 2.58 to 2.69 Å. S3 has 3 Zn at 2.40 Å and 1 In at 2.50 Å. S4 has 3 Zn at 2.33 Å. The shortest Zn–Zn distance is 3.88 Å and In–In 3.88 Å.", "The strongest bonds, judged by their lengths, form layers, and the shortest contact between those is Zn–S at 3.38 Å.", "Formation energy: −0.786 eV per atom, from hcp Zn (space group P6_3/mmc), fcc In (space group Fm-3m) and orthorhombic S₈ (space group Fddd).", "Magnetism: no moments survive from a start with parallel spins.", "Band gap (r²SCAN): 0.26 eV, direct, at Γ. The valence bands are as high at the zone-boundary point k = (0, 0, 1.5), to within 0.01 eV. Here k is in the reciprocal axes of the conventional cell."]}, "run_times": {"this_calculation": ["ABINIT, r²SCAN single point, 2 runs (9 atoms): 3.1 min (25 k-points, spin-polarised, light settings) and 4.5 min (128 k-points) on 16 vCPUs (AMD EPYC).", "The learned potential PET-OMat, finite-difference Hessian to precondition DFT's relaxation, 2 runs (9 atoms): 12 s each on 4 vCPUs (AMD EPYC).", "ABINIT, r²SCAN relaxation, 2 runs (9 atoms): 13 min (64 k-points, 4 steps) and 15 min (121 k-points, 3 steps) on 16 vCPUs (AMD EPYC).", "ABINIT, r²SCAN single point with band energies (9 atoms, 121 k-points, bands at 101 k-points): 6.4 min on 16 vCPUs (AMD EPYC).", "Together these used 11 vCPU-hours."]}}